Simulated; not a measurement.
{"material": "amorphous SiO₂/largely crystalline HfO₂ with an oxide layer of 50% Be and 50% Ra", "family": "dipole layers between amorphous silica and largely crystalline hafnia", "design": {"dopant": "Ra", "codopant": "Be", "share": 50}, "added_cations_1e14_per_cm2": {"Be": 3.63, "Ra": 3.63}, "method": "Learned potentials made this structure. NEP89 quenched the two films, and PET-MAD relaxed them, and then, with every mass set to 25 u, melted the middle of the stack at 5000 K, held it at 3200 K for 4.5 ps, cooled it to 1400 K in 9 ps and then to 100 K, and relaxed it. r²SCAN at 500 eV (PAW, Γ point, dipole correction) then relaxed it for up to 12 steps, towards 0.12 eV/Å. Atoms tagged 0 stayed where the potentials put them, and those tagged 2 moved as one body. The undoped stacks' and crystalline oxides' values were calculated beforehand in the DFT code, with the same PAW files. A threshold shift is the vacuum step of a blank, which is the same stack with a layer of HfO₂, less this stack's.", "check_against_measurements": "This method missed its check: for six elements, differences between mean shifts were 0.32 V off, where 0.25 was allowed and predicting no change gives 0.44. That supports a large change's direction, and not its size. The other quantities are unchecked. No measured shift was compared for Be. No measured shift was compared for Ra.", "limits": "There is no silicon channel, gate metal or fixed charge, and the layer was put at the interface by hand. The potentials have no explicit long-range electrostatics. PET-MAD's energies favour large dipoles more than r²SCAN's do, so it probably exaggerates differences between layers. The slab's free faces can set its gap. The melt's height is fixed by an assumed volume for each oxide, which the added thickness mostly repeats.", "note": "This is one small glass. Its step scatters from glass to glass by 0.6 to 1.2 V, depending on the layer, so only the mean of many is a prediction. A state's shares are as the DFT code divides it among the atoms, and another division would give other shares.", "zero_of_the_shifts": "The blank only adds HfO₂ to HfO₂, which should shift nothing, yet its vacuum step lies 0.26 ± 0.05 V from that of the stack with no layer, for an unknown cause. So the zero of these shifts is unsure by about that much, and those from the blank were mostly more negative than the measured ones.", "threshold_shift_of_all_cells_V": {"mean": -0.628, "standard_error": 0.077, "cells": 128, "mean_from_the_stack_with_no_layer": -0.363}, "r2SCAN": {"vacuum_step_hafnia_less_silica_eV": -1.29, "slab_gap_eV": 4.345, "highest_filled_state_shares": {"Si": 0.03, "O": 0.94, "Hf": 0.01, "Ra": 0.01, "Be": 0.02}, "lowest_empty_state_shares": {"Si": 0.05, "O": 0.6, "Hf": 0.09, "Ra": 0.2, "Be": 0.07}, "threshold_shift_V": -0.622, "largest_force_left_eV_per_angstrom": 0.119, "dopants": {"Be": {"effective_coordination_number": 3.43, "oxygen_bond_angstrom": 1.625, "share_of_its_oxygens_on_Si": 0.92, "share_of_its_oxygens_on_Hf": 0.08}, "Ra": {"effective_coordination_number": 5.62, "oxygen_bond_angstrom": 2.77, "share_of_its_oxygens_on_Si": 0.3, "share_of_its_oxygens_on_Hf": 0.74}}, "Si_O_Si_bridges": 42, "oxygens_on_one_Si": 12, "O_O_bonds": 0}, "structure_from_the_learned_potentials": {"cell_angstrom": [10.5, 10.5, 29.0], "elements": "Si Si O O O O Si Si O Si Si Si O O Si O O O O O Si Si Si O Si Si O O Si Si O Si O O O O O Si Si O O O O O O O O O O O Si O Si O O O Si O O O Si O O O O O O O O Si Si O O O O O O O O Hf Hf O Hf Hf O O Hf O O Hf Hf O O O Hf O O O O O O O Hf O O Hf Hf Hf Hf O O Hf Hf O O O Hf Hf O O O O O O Hf O O Hf Hf O O O O Hf O O Hf O O O Hf O Hf O Ra Be Be O O Be O O O Be O O Ra Ra Ra O", "tags": "0101000101110111110101010110000011101111000110111011010110100001100110101222221122222221122112121212111111122221122122211121221212122111112211111111111111111111", "positions_angstrom": [[0.085, 1.847, 6.395], [0.988, 8.009, 9.361], [5.733, 1.923, 9.057], [8.832, 10.421, 11.573], [9.48, 2.924, 5.763], [9.494, 8.159, 6.334], [8.336, 3.964, 6.39], [2.345, 7.814, 12.113], [6.788, 7.422, 6.105], [10.258, 0.452, 12.138], [6.805, 1.271, 10.019], [2.726, 0.184, 11.738], [6.843, 3.628, 5.816], [6.194, 9.036, 11.892], [5.321, 9.363, 10.502], [4.998, 6.12, 13.807], [3.742, 4.608, 12.304], [2.635, 9.334, 12.798], [8.656, 5.58, 6.286], [5.91, 5.734, 11.308], [0.212, 9.227, 6.686], [0.123, 3.553, 11.621], [4.4, 2.756, 8.662], [9.877, 4.468, 12.83], [8.275, 7.118, 6.766], [8.784, 6.942, 9.771], [1.332, 8.308, 10.927], [4.267, 8.167, 5.323], [3.259, 9.254, 6.073], [3.869, 7.798, 8.442], [1.657, 8.867, 5.962], [5.261, 3.991, 6.077], [8.107, 8.966, 13.528], [8.297, 5.539, 10.386], [9.991, 7.299, 14.106], [4.216, 2.88, 5.452], [10.472, 10.063, 13.519], [6.699, 2.517, 12.885], [7.406, 5.329, 11.718], [3.656, 3.157, 10.005], [1.594, 2.156, 5.846], [10.28, 0.24, 6.199], [2.362, 7.375, 8.87], [4.975, 8.087, 9.589], [1.787, 6.555, 12.947], [8.092, 7.309, 8.387], [8.317, 1.67, 9.589], [1.124, 0.366, 11.264], [10.076, 2.116, 12.36], [3.715, 9.208, 7.644], [9.573, 8.87, 14.279], [8.461, 8.034, 10.921], [5.203, 6.975, 6.002], [7.54, 3.725, 12.059], [8.313, 3.641, 7.971], [6.531, 10.184, 9.774], [7.84, 9.139, 11.911], [0.012, 2.103, 7.996], [10.361, 6.857, 9.455], [4.516, 6.73, 7.442], [3.172, 1.799, 6.122], [5.078, 5.465, 5.377], [3.427, 1.845, 7.733], [3.822, 7.271, 11.682], [10.069, 3.513, 10.119], [3.462, 0.288, 5.566], [4.916, 3.97, 7.689], [3.107, 1.596, 12.384], [2.374, 4.448, 14.439], [9.313, 2.744, 8.864], [4.623, 5.967, 12.242], [0.502, 9.185, 8.304], [4.504, 5.647, 16.3], [4.33, 4.277, 21.864], [1.854, 2.522, 23.622], [4.663, 6.026, 23.676], [9.913, 2.519, 23.676], [1.854, 6.024, 23.622], [5.443, 7.744, 17.978], [9.517, 6.137, 18.461], [3.22, 9.523, 22.149], [7.103, 9.525, 23.62], [5.808, 7.772, 23.25], [0.556, 4.269, 23.251], [4.33, 0.774, 21.865], [1.802, 7.774, 21.663], [0.555, 7.77, 23.25], [2.984, 6.036, 20.002], [6.471, 1.503, 11.628], [0.559, 0.77, 23.252], [8.471, 9.522, 22.149], [8.119, 7.639, 17.909], [4.092, 2.715, 16.069], [9.583, 0.771, 21.864], [4.023, 2.572, 18.047], [7.053, 7.77, 21.663], [2.884, 4.367, 18.027], [1.854, 9.522, 23.622], [0.214, 7.856, 18.182], [7.104, 6.025, 23.623], [5.746, 6.04, 19.804], [2.786, 0.819, 17.898], [7.018, 4.383, 19.547], [5.42, 3.955, 18.467], [5.291, 1.043, 18.476], [1.71, 7.646, 19.571], [1.523, 4.318, 19.483], [3.219, 6.026, 22.149], [5.805, 0.773, 23.251], [4.662, 9.523, 23.676], [7.1, 2.522, 23.621], [4.214, 9.521, 18.223], [9.255, 9.396, 17.886], [9.913, 6.02, 23.674], [1.803, 4.273, 21.666], [7.915, 0.382, 17.733], [8.47, 2.52, 22.15], [8.47, 6.021, 22.148], [4.66, 2.526, 23.677], [8.29, 9.442, 19.921], [2.998, 2.559, 19.97], [2.706, 9.523, 19.907], [9.58, 4.269, 21.865], [7.808, 2.489, 19.882], [3.22, 2.525, 22.149], [7.052, 0.772, 21.664], [0.464, 2.634, 19.333], [5.805, 4.274, 23.252], [4.289, 4.292, 14.786], [7.05, 4.274, 21.666], [8.247, 6.076, 20.075], [1.803, 0.775, 21.664], [9.581, 7.772, 21.862], [6.806, 7.773, 19.539], [4.343, 9.556, 16.261], [2.977, 7.66, 18.016], [6.96, 0.609, 19.496], [8.128, 4.694, 17.917], [4.331, 7.775, 21.862], [9.913, 9.52, 23.675], [1.609, 0.948, 19.542], [0.426, 6.001, 19.942], [4.338, 5.929, 18.32], [0.178, 0.072, 18.526], [1.671, 6.588, 15.774], [2.233, 4.935, 12.911], [8.888, 3.138, 13.076], [5.433, 2.999, 13.685], [9.559, 9.267, 15.833], [9.412, 6.056, 13.309], [7.957, 2.237, 13.897], [7.938, 6.147, 12.989], [5.676, 9.462, 19.757], [3.166, 3.206, 11.44], [0.334, 4.92, 17.587], [3.913, 10.173, 10.724], [2.777, 0.679, 15.076], [9.375, 2.603, 17.132], [6.168, 7.82, 15.404], [1.652, 3.856, 11.782]]}, "structure_after_r2SCAN": {"cell_angstrom": [10.5, 10.5, 29.0], "elements": "Si Si O O O O Si Si O Si Si Si O O Si O O O O O Si Si Si O Si Si O O Si Si O Si O O O O O Si Si O O O O O O O O O O O Si O Si O O O Si O O O Si O O O O O O O O Si Si O O O O O O O O Hf Hf O Hf Hf O O Hf O O Hf Hf O O O Hf O O O O O O O Hf O O Hf Hf Hf Hf O O Hf Hf O O O Hf Hf O O O O O O Hf O O Hf Hf O O O O Hf O O Hf O O O Hf O Hf O Ra Be Be O O Be O O O Be O O Ra Ra Ra O", "tags": "0101000101110111110101010110000011101111000110111011010110100001100110101222221122222221122112121212111111122221122122211121221212122111112211111111111111111111", "positions_angstrom": [[0.085, 1.847, 6.395], [0.98, 7.999, 9.353], [5.733, 1.923, 9.057], [8.802, 10.411, 11.527], [9.48, 2.924, 5.763], [9.494, 8.159, 6.334], [8.336, 3.964, 6.39], [2.338, 7.812, 12.088], [6.788, 7.422, 6.105], [10.215, 0.449, 12.104], [6.808, 1.266, 10.01], [2.704, 0.183, 11.673], [6.843, 3.628, 5.816], [6.161, 9.04, 11.837], [5.308, 9.373, 10.458], [4.992, 6.055, 13.754], [3.702, 4.581, 12.26], [2.638, 9.346, 12.745], [8.656, 5.58, 6.286], [5.867, 5.698, 11.244], [0.212, 9.227, 6.686], [0.095, 3.559, 11.594], [4.4, 2.756, 8.662], [9.831, 4.488, 12.767], [8.275, 7.118, 6.766], [8.782, 6.931, 9.768], [1.313, 8.313, 10.91], [4.267, 8.167, 5.323], [3.259, 9.254, 6.073], [3.869, 7.798, 8.442], [1.657, 8.867, 5.962], [5.261, 3.991, 6.077], [8.024, 8.98, 13.484], [8.288, 5.533, 10.377], [9.952, 7.335, 13.99], [4.216, 2.88, 5.452], [10.406, 10.094, 13.514], [6.673, 2.505, 12.874], [7.358, 5.319, 11.684], [3.644, 3.167, 9.984], [1.594, 2.156, 5.846], [10.28, 0.24, 6.199], [2.362, 7.375, 8.87], [4.986, 8.077, 9.568], [1.78, 6.549, 12.913], [8.092, 7.309, 8.387], [8.319, 1.667, 9.578], [1.086, 0.357, 11.239], [10.036, 2.118, 12.309], [3.715, 9.208, 7.644], [9.479, 8.876, 14.222], [8.455, 8.025, 10.908], [5.203, 6.975, 6.002], [7.502, 3.71, 12.02], [8.313, 3.641, 7.971], [6.522, 10.188, 9.728], [7.8, 9.137, 11.871], [0.012, 2.103, 7.996], [10.36, 6.84, 9.443], [4.516, 6.73, 7.442], [3.172, 1.799, 6.122], [5.078, 5.465, 5.377], [3.427, 1.845, 7.733], [3.807, 7.257, 11.645], [10.052, 3.535, 10.089], [3.462, 0.288, 5.566], [4.916, 3.97, 7.689], [3.083, 1.611, 12.276], [2.278, 4.38, 14.352], [9.313, 2.744, 8.864], [4.592, 5.933, 12.204], [0.502, 9.185, 8.304], [4.332, 5.589, 16.236], [4.008, 4.188, 21.766], [1.531, 2.432, 23.524], [4.34, 5.937, 23.578], [9.59, 2.43, 23.578], [1.531, 5.935, 23.524], [5.143, 7.68, 17.919], [9.229, 6.023, 18.378], [2.897, 9.434, 22.051], [6.78, 9.436, 23.522], [5.485, 7.683, 23.152], [0.234, 4.18, 23.153], [4.008, 0.685, 21.767], [1.48, 7.685, 21.565], [0.233, 7.681, 23.152], [2.689, 5.952, 19.911], [6.478, 1.471, 11.621], [0.236, 0.68, 23.153], [8.148, 9.433, 22.05], [7.826, 7.537, 17.783], [3.932, 2.681, 15.992], [9.26, 0.682, 21.766], [3.742, 2.5, 17.95], [6.73, 7.681, 21.565], [2.607, 4.305, 17.912], [1.531, 9.433, 23.524], [-0.087, 7.747, 18.106], [6.782, 5.936, 23.525], [5.476, 5.953, 19.702], [2.47, 0.782, 17.767], [6.74, 4.276, 19.443], [5.121, 3.863, 18.422], [4.99, 0.967, 18.424], [1.42, 7.556, 19.47], [1.221, 4.224, 19.355], [2.897, 5.937, 22.051], [5.483, 0.683, 23.153], [4.339, 9.434, 23.577], [6.778, 2.433, 23.522], [3.945, 9.452, 18.131], [8.98, 9.294, 17.802], [9.591, 5.931, 23.575], [1.48, 4.184, 21.568], [7.616, 0.261, 17.635], [8.147, 2.431, 22.052], [8.148, 5.932, 22.05], [4.337, 2.437, 23.579], [8.005, 9.341, 19.83], [2.696, 2.484, 19.877], [2.404, 9.435, 19.812], [9.258, 4.179, 21.767], [7.514, 2.389, 19.802], [2.897, 2.436, 22.05], [6.73, 0.683, 21.566], [0.178, 2.537, 19.236], [5.482, 4.185, 23.154], [4.188, 4.259, 14.727], [6.728, 4.185, 21.568], [7.959, 5.989, 19.98], [1.48, 0.686, 21.566], [9.258, 7.682, 21.763], [6.521, 7.686, 19.433], [4.128, 9.541, 16.211], [2.676, 7.56, 17.92], [6.675, 0.524, 19.39], [7.851, 4.575, 17.835], [4.009, 7.686, 21.764], [9.59, 9.431, 23.577], [1.317, 0.871, 19.432], [0.13, 5.902, 19.862], [4.069, 5.856, 18.232], [-0.121, -0.022, 18.452], [1.448, 6.429, 15.768], [2.195, 4.925, 12.858], [8.835, 3.166, 13.007], [5.399, 2.972, 13.655], [9.378, 9.227, 15.778], [9.359, 6.093, 13.225], [7.949, 2.27, 13.881], [7.875, 6.132, 12.962], [5.402, 9.384, 19.675], [3.135, 3.172, 11.42], [0.045, 4.783, 17.541], [3.885, 10.168, 10.651], [2.62, 0.689, 14.98], [9.097, 2.446, 16.997], [6.027, 7.817, 15.385], [1.62, 3.851, 11.727]]}, "run_times": ["melt and quench of 2 cells with the learned potential PET-MAD, 64 runs (160 atoms): 2,158 to 6,108 s each on 4 vCPUs (AMD EPYC, Intel Xeon).", "r²SCAN relaxation, 128 runs (160 atoms): 242 to 1,417 s each on 16 vCPUs (AMD EPYC, Intel Xeon).", "HSE06 single point, 4 runs (160 atoms): 644 to 973 s each on 16 vCPUs (AMD EPYC, Intel Xeon)."]}